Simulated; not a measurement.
{"formula": "LaGaO2S", "space_group": "P4mm", "property": "lattice thermal conductivity", "of": {"temperature_K": 300}, "method": {"name": "harmonic phonons by finite displacements in r²SCAN", "program": "Our DFT code for the forces and phonopy 4.13 for the interpolation, with our own scripts for the force constants and sums", "known_error": "In our tests of r²SCAN, 11 of 136 crystals with a measured structure had an imaginary mode, and in 7 crystals whose lowest mode was at 20i to 73i cm⁻¹, VASP's lay within 9 cm⁻¹ of it."}, "notes": ["The remaining notes are on the crystal's structure and ground state.", "The gap in r²SCAN is typically 20 to 30% too narrow, by our tests."], "caution": "Some of these results are doubtful; see the notes after them.", "structure": {"cell": {"a": 3.858, "c": 5.664}, "sites": [["La", "1a", 0, 0, 0], ["Ga", "1b", 0.5, 0.5, 0.3632], ["O", "2c", 0.5, 0, 0.2541], ["S", "1b", 0.5, 0.5, 0.7605]], "relaxed_in": "r²SCAN", "starting_structure": "a calculated one from the Open Quantum Materials Database"}, "values": {"conductivity_W_per_m_K": null}, "ground_state": {"method": "r²SCAN", "program": "our DFT code", "energy_above_hull_meV_per_atom": 80, "magnetic_order": "none"}, "notes_on_the_results": {"notes": ["No conductivity was calculated, since the Boltzmann equation needs every phonon to be real.", "There are imaginary modes at 2 of the 10 wavevectors that were calculated. The lowest calculated mode is 186i cm⁻¹ at A. It has 100% of its kinetic energy on O, and moves the atoms mostly perpendicular to c. O moves furthest. So the crystal would distort at 0 K, unless zero-point motion prevents it. Heat can make such a structure stable, which harmonic phonons can't show."]}, "run_times": {"this_property": ["Our DFT code, r²SCAN single point, 29 runs: from 12 s (5 atoms, 256 k-points) to 48 s (10 atoms, 128 k-points) on 4 vCPUs (Intel Xeon), summing to 14 min.", "Our DFT code, r²SCAN single point, 28 runs (20 atoms, 64 k-points): 9 to 34 s each on 16 vCPUs, summing to 8.4 min.", "Our DFT code, r²SCAN DFPT permittivity and Born charges with their ground state (5 atoms, 245 k-points, further k-points of its own for the field's response): 59 s on 4 vCPUs (Intel Xeon).", "phonopy, phonon spectrum and thermal properties from given force constants (5 atoms): 2 s on 4 vCPUs (AMD EPYC).", "phonopy, phonon density of states from given force constants (5 atoms): 2 s on 4 vCPUs (AMD EPYC).", "Together these used 3.3 vCPU-hours."]}}